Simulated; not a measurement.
{"formula": "C7H4Cl2O", "space_group": "P2_1/c", "property": "electric field gradients and quadrupole couplings", "method": {"name": "r²SCAN+rVV10", "program": "dft", "known_error": "In our tests on 74 crystals, 83 quadrupole couplings of various elements lay typically 10% from the measured ones, and within 25% four times in five, though small ones can be far off."}, "notes": ["The gradients are for atoms at rest. Vzz is the tensor's principal value of largest size. A coupling is the size of eQVzz/h, for the isotope's tabulated quadrupole moment Q (Stone, IAEA, INDC(NDS)-0833, 2021). A site's number counts its element's sites in the structure's order.", "Our tests had no ²H. Where water or a CH₃, NH₃ or NH₄ group turns, a measured coupling is an average, and can be far smaller.", "The remaining notes are on the crystal's structure and ground state.", "In a crystal of molecules, the gap in r²SCAN+rVV10 was typically 35 to 45% narrower than by G₀W₀ in our tests."], "values": {"sites": {"C1": {"Vzz_1e21_V_per_m2": 1.34, "asymmetry": 0.37}, "C2": {"Vzz_1e21_V_per_m2": 3.65, "asymmetry": 0.01}, "C3": {"Vzz_1e21_V_per_m2": 2.52, "asymmetry": 0.31}, "C4": {"Vzz_1e21_V_per_m2": -3.56, "asymmetry": 0.53}, "C5": {"Vzz_1e21_V_per_m2": 4.98, "asymmetry": 0.27}, "C6": {"Vzz_1e21_V_per_m2": -3.4, "asymmetry": 0.51}, "C7": {"Vzz_1e21_V_per_m2": 2.75, "asymmetry": 0.35}, "H1": {"Vzz_1e21_V_per_m2": 2.5, "asymmetry": 0.05, "isotope": "2H", "quadrupole_coupling_size_MHz": 0.173, "highest_NQR_line_MHz": 0.132}, "H2": {"Vzz_1e21_V_per_m2": 2.85, "asymmetry": 0.04, "isotope": "2H", "quadrupole_coupling_size_MHz": 0.197, "highest_NQR_line_MHz": 0.15}, "H3": {"Vzz_1e21_V_per_m2": 2.86, "asymmetry": 0.07, "isotope": "2H", "quadrupole_coupling_size_MHz": 0.198, "highest_NQR_line_MHz": 0.152}, "H4": {"Vzz_1e21_V_per_m2": 2.82, "asymmetry": 0.07, "isotope": "2H", "quadrupole_coupling_size_MHz": 0.195, "highest_NQR_line_MHz": 0.149}, "O": {"Vzz_1e21_V_per_m2": -18.5, "asymmetry": 0.37, "isotope": "17O", "quadrupole_coupling_size_MHz": 11.4, "highest_NQR_line_MHz": 3.35}, "Cl1": {"Vzz_1e21_V_per_m2": 35.2, "asymmetry": 0.15, "Vzz_axis": "towards a neighbouring C", "isotope": "35Cl", "quadrupole_coupling_size_MHz": 69.6, "highest_NQR_line_MHz": 34.9}, "Cl2": {"Vzz_1e21_V_per_m2": 35.9, "asymmetry": 0.19, "Vzz_axis": "towards a neighbouring C", "isotope": "35Cl", "quadrupole_coupling_size_MHz": 70.9, "highest_NQR_line_MHz": 35.7}}}, "structure": {"cell": {"a": 3.748, "b": 13.502, "c": 12.898, "beta": 90.06}, "sites": [["C", "4e", 0.058, 0.2245, 0.4679], ["C", "4e", 0.0844, 0.6291, 0.6817], ["C", "4e", 0.0835, 0.1034, 0.9103], ["C", "4e", 0.1166, 0.7027, 0.1262], ["C", "4e", 0.137, 0.1441, 0.5416], ["C", "4e", 0.1523, 0.1758, 0.9838], ["C", "4e", 0.1849, 0.7262, 0.7008], ["H", "4e", -0.0307, 0.0777, 0.5322], ["H", "4e", 0.1407, 0.5727, 0.7393], ["H", "4e", 0.1615, 0.0276, 0.9254], ["H", "4e", 0.3188, 0.7457, 0.7722], ["O", "4e", 0.3693, 0.1461, 0.6074], ["Cl", "4e", 0.2542, 0.5821, 0.153], ["Cl", "4e", 0.3393, 0.1365, 0.0996]], "relaxed_in": "r²SCAN+rVV10", "starting_structure": "a measured one from the Crystallography Open Database"}, "ground_state": {"method": "r²SCAN+rVV10", "program": "dft", "energy_above_hull_meV_per_atom": 292, "magnetic_order": "none"}, "notes_on_the_results": {"notes": ["By Löwdin's projections, Cl1's p orbital along the axis of Vzz holds 1.27 electrons, and the two across it 1.93 each on average; Cl2's p orbital along the axis of Vzz holds 1.26 electrons, and the two across it 1.93 each on average. These counts move charge from anions to cations, so they compare only between sites with like neighbours, and to about 0.03 electron. In our tests such counts followed large changes of a gradient, but not always those of about 10%."]}, "run_times": {"this_property": ["r²SCAN+rVV10 single point with electric field gradients (56 atoms, 56 k-points): 26 s on 16 vCPUs (Intel Xeon).", "r²SCAN+rVV10 single point (56 atoms, 56 k-points): 38 s on 16 vCPUs (Intel Xeon).", "Together these used 17 vCPU-minutes."]}}